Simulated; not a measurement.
{"formula": "MnCo4Zn2", "space_group": "Cmmm", "property": "relaxed structure and formation energy", "method": {"name": "r²SCAN", "program": "dft", "known_error": "On magnetic metals in our tests, it missed measured formation enthalpies by 0.08 eV per atom and volumes by 2% on average. Its competing phases and elements may have used any of our builds. Put on one zero, their energies agreed within 0.13 meV per atom in nine of ten, but about one magnetic run in fifty ended in another state."}, "notes": ["A learned potential took the relaxation's first steps, and DFT finished it. No distortion of lower symmetry was looked for, except any that an order of spins or orbitals brings, so the crystal may be unstable against one.", "The hull is built from a list of measured and predicted phases of these elements, in the same method. Most of those were relaxed by a learned potential and then loosely by DFT, which in a few left the potential's cell as it was.", "In our tests the cohesive energies of 22 transition metals missed by 0.4 eV per atom on average, and a compound carries its elements' errors in proportion.", "The states at the Fermi level are averaged over about 0.1 eV.", "A label such as Co1 counts that element's sites, in the structure's order.", "The formation energy is relative to antiferromagnetic δ-Mn (lower in r²SCAN than its usual form), ferromagnetic fcc Co (lower in r²SCAN than its usual form) and hcp Zn.", "Our list of phases has no other structure of this formula, so none was compared.", "r²SCAN puts the magnetic metals Cr, Fe and Co too low in energy beside many of their compounds, so one that has been made can seem unstable, most of all where that element is among its competing phases. In our tests, the formation energies of CoSb, Co₂P, Zr₂Co, HfCo₂, FeGe, FeSi and Cr₃Si lay about 0.1 to 0.2 eV per atom above measured ones, but those of Pt's alloys with Cr or Fe (CrPt₃, FePt, FePt₃ and Fe₃Pt) lay about as far below.", "r²SCAN can give a metal moments that are too large, or that the real one lacks, and can choose the wrong order."], "values": {"formation_energy_eV_per_atom": -0.012, "energy_above_hull_meV_per_atom": 86, "cohesive_energy_eV_per_atom": 3.59, "band_gap_eV": 0.0, "states_at_fermi_level_per_eV_per_atom": 0.69, "unenhanced_sommerfeld_coefficient_mJ_per_K2_per_mol_of_atoms": 1.62, "density_g_per_cm3": 8.02, "volume_Å3_per_atom": 12.46, "magnetic_order": "ferromagnetic", "kind_of_order_is_decided_in_this_method": true, "net_moment_μB_per_formula_unit": 10.5, "dimensions_of_bonding": 3, "is_polar": false, "nearest_neighbours_Å": {"Co–Co": 2.37, "Mn–Co": 2.52, "Co–Zn": 2.54}, "neighbours": {"Mn": "10 Co (8 at 2.52 and 2 at 2.81 Å) and 4 Mn (2 at 2.80 and 2 at 2.84 Å)", "Co1": "8 Co (4 at 2.37, 2 at 2.80 and 2 at 2.84 Å), 4 Zn at 2.54 Å and 1 Mn at 2.81 Å", "Co2": "8 Co (4 at 2.37, 2 at 2.80 and 2 at 2.84 Å), 4 Mn at 2.52 Å and 1 Zn at 2.85 Å", "Zn": "5 Co (4 at 2.54 and 1 at 2.85 Å) and 6 Zn (2 at 2.60, 2 at 2.80 and 2 at 2.84 Å)"}, "lowest_mixture_of_other_formulas": [{"formula": "Co2Zn3", "space_group": "P4_132", "share_of_atoms": 0.476, "formation_energy_eV_per_atom": -0.069, "structure_is_from": "our own calculations"}, {"formula": "MnCo2", "space_group": "Cmmm", "share_of_atoms": 0.429, "formation_energy_eV_per_atom": -0.151, "structure_is_from": "our own calculations"}, {"formula": "Co", "share_of_atoms": 0.095}], "energy_above_that_mixture_meV_per_atom": 86}, "structure": {"cell": {"a": 2.801, "b": 21.91, "c": 2.844}, "sites": [["Mn", "2a", 0, 0, 0], ["Co", "4i", 0, 0.1283, 0], ["Co", "4j", 0, 0.4301, 0.5], ["Zn", "4j", 0, 0.3001, 0.5]], "relaxed_in": "r²SCAN", "before_relaxation": {"source": "a calculated one from the Alexandria database", "space_group": "Cmmm", "cell": {"a": 2.736, "b": 23.389, "c": 2.754}, "sites": [["Mn", "2a", 0, 0, 0], ["Co", "4i", 0, 0.1287, 0], ["Co", "4j", 0, 0.4326, 0.5], ["Zn", "4j", 0, 0.2995, 0.5]]}}, "run_times": {"relaxation_and_ground_state": ["The learned potential PET-OMat, first guess at the structure, which DFT may not use (7 atoms): 9 s on 4 vCPUs (Intel Xeon).", "r²SCAN single point, 6 runs (7 atoms, spin-polarised): from 13 s (140 k-points) to 44 s (630 k-points, light settings) on 4 vCPUs (AMD EPYC), summing to 2.8 min.", "r²SCAN single point, 22 runs (spin-polarised): from 9 s to 43 s (both of those: 14 atoms, 400 k-points, light settings) on 16 vCPUs (AMD EPYC), summing to 6.4 min.", "r²SCAN relaxation, 6 runs (spin-polarised): from 26 s (7 atoms, 630 k-points, 8 steps) to 71 s (14 atoms, 256 k-points, 10 steps) on 16 vCPUs, summing to 4.4 min.", "r²SCAN single point with band energies (7 atoms, 1,120 k-points, bands at 502 k-points, spin-polarised): 24 s on 16 vCPUs (AMD EPYC).", "Together these used 3.2 vCPU-hours."]}}